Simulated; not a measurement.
{"formula": "ZrTiNb4", "space_group": "P2/m", "property": "orbital make-up of the electronic states", "method": {"name": "r²SCAN, with Löwdin's projections of the states", "program": "our DFT code", "known_error": "In our tests on 61 crystals, our DFT code and VASP agreed within 0.05 eV on a centre and 1 point on a share nine times in ten, but another choice of orbitals often changes a share by 10 to 60% of itself, and typically moves a centre by 0.1 eV, or by 0.3 for an early metal's d and 0.7 for a metal's p."}, "notes": ["Our DFT code projects the states on free atoms' orbitals, made orthogonal by Löwdin's method, and our own script averages over energy, so counts and shares are approximate.", "A shell's centre is the mean energy of the middle 80% of its filled states, over all its element's atoms, and its marks are the means around their 10% and 90% points. Its count includes its share of the bonds, so a formally empty shell has one too.", "Energies are from the Fermi level, and states are counted down to −17 eV. A shell may have gaps between its marks, so its centre is a mean and needn't be a level. Weight in a distant band can pull a mark far out, and the centre too.", "Densities of states are of both spins, and are converged to about 5%, except beside narrow peaks and in dips. Those at the Fermi level are averaged over about 0.1 eV, so beside a steep edge they take in its tail.", "The rest of the states lies in shells that aren't named, such as most elements' outer s, or in no orbital, as between the atoms. Most metals' empty p shells aren't projected on, so their neighbours' counts and shares take in part of that weight."], "structure": {"cell": {"a": 4.65, "b": 4.828, "c": 5.333, "beta": 110.6}, "sites": [["Zr", "1a", 0, 0, 0], ["Ti", "1e", 0.5, 0.5, 0], ["Nb", "2m", 0.3343, 0, 0.6521], ["Nb", "2n", 0.1704, 0.5, 0.3564]], "relaxed_in": "r²SCAN", "starting_structure": "a calculated one from the Alexandria database"}, "values": {"filled_shells": {"Zr 4d": {"electrons_per_atom": 3.1, "centre_eV": -1.62, "lower_mark_eV": -3.1, "upper_mark_eV": -0.3}, "Ti 3d": {"electrons_per_atom": 2.7, "centre_eV": -1.18, "lower_mark_eV": -2.7, "upper_mark_eV": -0.2}, "Nb 4d": {"electrons_per_atom": 4.3, "centre_eV": -1.63, "lower_mark_eV": -3.1, "upper_mark_eV": -0.4}}, "states_at_the_fermi_level_per_eV_per_atom": 1.3, "mean_states_per_eV_per_atom_in_ranges_from_the_fermi_level": {"−1.5 to 0 eV": 1.49, "−0.3 to 0 eV": 1.33, "0 to 0.3 eV": 1.32, "0 to 1.5 eV": 0.83}, "shares_at_the_fermi_level_percent": {"Nb 4d": 52, "Ti 3d": 20, "Zr 4d": 13, "the rest": 15}, "states_at_the_fermi_level_per_eV_per_atom_of_its_element": {"Zr 4d": 1.04, "Ti 3d": 1.54, "Nb 4d": 1.02}}, "ground_state": {"method": "r²SCAN", "program": "our DFT code", "energy_above_hull_meV_per_atom": 71, "magnetic_order": "none"}, "notes_on_the_results": {"notes": ["Within 1.5 eV of the Fermi level the density of states, per eV and atom and averaged over about 0.1 eV, is highest (1.92) at −1.25 eV. It stays above half of that from −1.63 to +0.62 eV, which reaches beyond those 1.5 eV. Within 1.5 eV of the Fermi level it is lowest (0.42) at +1.20 eV."]}, "run_times": {"this_property": ["Our DFT code, r²SCAN single point with density of states (6 atoms, 448 k-points, 2,730-point k-mesh for the density of states): 22 s on 16 vCPUs (AMD EPYC)."]}}